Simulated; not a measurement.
{"formula": "BiAlO3", "space_group": "R3c", "property": "point defect", "of": {"defect": "interstitial O"}, "method": {"name": "r²SCAN supercell at one k-point, searched from several starting structures in PBEsol, corrected for its size, and set against HSE06's band edges", "program": "VASP 6.6.1, with our DFT code for the band edges and the permittivity, and pydefect 0.10.1 for the correction", "known_error": "This sort of defect wasn't checked systematically, but donors' levels deeper than 0.1 eV were 0.4 eV from measured ones on average, and anion vacancies' 0.6 eV; formation energies were 0.5 eV off for Schottky and Frenkel pairs, nearly all in halides, and a like calculation of neutral oxygen vacancies was 0.8 eV off."}, "notes": ["Charges from +4 to −2 were calculated, in a supercell of 80 atoms whose images lie 10.7 Å apart. There, at one mean-value k-point, away from Γ, VASP relaxed 23 defect structures with PBEsol, and then, with r²SCAN, the best at each charge that the defect held. A relaxation stops, often at its first step in the second functional, once it is predicted to gain under 4 meV more in the first or 8 meV in the second, and that gain is counted. One that runs out of steps may have up to 50 meV left. The size correction (after Kumagai and Oba) uses a static permittivity of 30 to 56 by axis.", "Each charge's spin was chosen in PBEsol, at a k-point that splits degenerate levels, so a higher one may be the true one. Only its likeliest places were calculated, so a lower one may have been missed. Only the nearest neighbours are listed, so longer bonds may be left out. In such a compound of Bi, HSE06's gap may be too wide as well as too narrow, and the levels' depths err with it. The edges' error also passes into the formation energies of charged states, and of those with a shallow or localised carrier.", "The remaining notes are on the crystal's structure and ground state.", "The measured crystal that matches it was made under high pressure, and may be only metastable at normal pressure.", "A real form can lie above another if it is made at high pressure or temperature. DFT can also misrank two forms, as r²SCAN puts rutile above anatase, and hcp Co above bcc.", "With spin–orbit coupling a gap in r²SCAN is usually too narrow, so it needn't be nearer the real one than the gap without."], "caution": "Some of these results are doubtful; see the notes after them.", "values": {"host_band_gap_eV": 4.14, "stable_charges": [1, 0, -2], "further_charges_may_be_stable": true, "transition_levels": [{"charges": "+1/0", "above_valence_band_eV": null, "below_conduction_band_eV": null}, {"charges": "0/-2", "above_valence_band_eV": 2.79, "below_conduction_band_eV": 1.34}], "formation_energy_with_fermi_level_at_valence_band_top_eV": {"+1": null, "0": 3.31, "-1": 6.57, "-2": 8.9}, "formation_energy_with_fermi_level_in_mid_gap_eV": 3.31, "growth_for_these_energies": {"favours_the_defect": "most", "chemical_potentials_from_elements_at_0_K_eV": {"O": -1.1}, "in_equilibrium_with": ["the phases into which the crystal would decompose, in its place", "O₂ gas at 1000 K and 1 bar"]}, "opposite_growth": {"chemical_potentials_from_elements_at_0_K_eV": {"O": -2.14}, "in_equilibrium_with": ["the phases into which the crystal would decompose, in its place", "elemental Bi", "solid Bi₂Al₄O₉ from the Materials Project"], "adds_to_formation_energy_eV": 1.04}, "unpaired_electrons": {"+1": 1, "0": 0, "-2": 0}, "capture_of_a_carrier": {"charge_before": -2, "captures": "hole", "zero_phonon_line_eV": 2.33, "relaxation_energy_eV": 1.37, "mean_phonon_energy_meV": 34, "huang_rhys_factor": 40.2, "classical_barrier_to_nonradiative_capture_eV": 0.17, "emission_peak_if_radiative_eV": 0.97, "emission_width_at_300_K_eV": 0.67}}, "structure": {"cell": {"a": 5.373, "c": 13.358}, "sites": [["Bi", "6a", 0, 0, 0], ["Al", "6a", 0, 0, 0.2241], ["O", "18b", 0.1352, 0.3445, 0.295]], "relaxed_in": "r²SCAN", "starting_structure": "a measured one from the Crystallography Open Database"}, "ground_state": {"method": "r²SCAN", "program": "our DFT code", "energy_above_hull_meV_per_atom": 53, "magnetic_order": "none"}, "notes_on_the_results": {"notes": ["Aligned by the mean electrostatic potential, HSE06's valence-band top lies 0.67 eV below r²SCAN's, and its conduction-band bottom 0.06 eV above r²SCAN's, whose gap is 3.41 eV with the supercell's settings. These values leave out spin–orbit coupling, which narrows the ground state's gap by 0.43 eV. Unless it is said below, a deep level stays put while those edges move, so its depth changes by that edge's shift.", "The level (0/−2) takes more than one electron at once (negative U), and there the charge −1 lies 0.46 eV higher. It isn't clear whether one of its orbitals shifts with a band edge from r²SCAN to HSE06, which leaves its level (+2/+1) unsettled.", "At a charge of −2, it has 2 Al at 1.92 to 1.99 Å, 3 O at 2.17 to 2.31 Å and 2 Bi at 2.19 to 2.22 Å, and one O atom has moved 0.9 Å away from it. At a charge of 0, it has 1 O at 1.44 Å. At a charge of +1, with one unpaired electron and 37% of the atoms' spin on two O, it has 1 O at 1.39 Å. At a charge of +2, it has 1 O at 1.43 Å.", "These energies put the crystal 53 meV per atom above its competing phases of other formulas, so it is taken as level with them, which narrows the chemical potentials' range or fixes them. From its element at 0 K, whatever else that would form, it costs 1.10 eV less.", "At a charge of −2 the defect can capture a hole from the valence-band top, which frees 2.33 eV. The atoms then move, by 8.1 amu^½ Å in mass-weighted distance, and give 1.37 eV to phonons, so the emission peaks at 0.97 eV. Of that relaxation, 0.24 eV is the correction for the cell's size, mostly for the ions' polarisation beyond it. The motion and its forces are only those within the cell. By the forces that set off that motion, the phonons' mean energy is 34 meV, and so the Huang–Rhys factor is 40. That makes the band 0.51 eV wide at half its height in the cold, and 0.67 eV at 300 K. The two states' parabolas cross 0.17 eV up, which is the classical barrier to capture without light. Any error in HSE06's gap passes into these energies. This capture is at the level (−1/−2), 2.33 eV above the valence-band top and 1.81 eV below the conduction-band bottom. That isn't among the levels above, since the state at a charge of −1 misses being stable by 0.46 eV where it comes nearest. In that state, with one unpaired electron and 81% of the atoms' spin on two O, it has 1 Al at 1.86 Å, 2 O at 1.94 to 2.21 Å and 2 Bi at 2.20 to 2.41 Å, and one O atom has moved 0.9 Å away from it. Stiff modes rule the phonons' mean energy, so the Huang–Rhys factor is a lower bound. The hole is taken from its band's edge, though by this method it first traps itself in this crystal, by 0.39 eV, which would lower the zero-phonon line by as much. In our tests in GaN, this method's emission peaks were 0.15 to 0.9 eV too low.", "These further numbers aren't settled. A state at a charge of +3 isn't counted, since a carrier is too loosely held for this method to be trusted on its energy. If it is counted, then by r²SCAN's own states, at +3, +2, +1, 0, −1 and −2, (+3/+2) lies 0.10 eV above the valence-band top. A carrier in a wide orbital is counted from its band edge there, and moves with it from r²SCAN to HSE06. The energy of so spread a hole depends on the cell. At its one k-point, the perfect crystal's highest filled level lies 0.04 eV below the valence-band top.", "At a charge of +2, but for the move of the valence-band top to HSE06's, holes are bound hardly more deeply than in the perfect crystal, if at all, and may lie on the host. So that charge isn't counted. Whether a charge more positive than +1 is stable isn't known, since that turns on an energy that this method can't give.", "These numbers aren't settled, and are only for information. With the Fermi level at the valence-band top, the formation energy came out at 2.08 eV at a charge of +2 and 2.40 eV at +1. Counted from the valence-band top, the runs put the level (+2/+1) at 0.32 eV and the level (+1/0) at 0.91 eV.", "O₂ is taken as no richer than at 1000 K and 1 bar, and all else is at 0 K. No growth is in equilibrium with so unstable a crystal. Its own atoms' chemical potentials are on average 0.05 eV higher than those that are used, and one element's may be several times that, which would shift the formation energies, but not the levels.", "The remaining notes are on the crystal's structure and ground state.", "Another structure of this formula, one built by analogy with a form of BiGaO₃, in space group Pcca, lies 7 meV per atom below the crystal.", "Without spin–orbit coupling, a wide gap in r²SCAN of an oxide of Bi is typically within about 10% of the measured edge of absorption."]}, "run_times": {"this_property": ["Our DFT code, r²SCAN single point (10 atoms, 108 k-points): 6 s on 4 vCPUs (AMD EPYC).", "Our DFT code, HSE06 single point with band energies (10 atoms, 4×4×4 k-mesh, bands at 1 k-point): 13 s on 16 vCPUs (AMD EPYC).", "Our DFT code, r²SCAN single point with band energies (10 atoms, 196 k-points, bands at 4 k-points): 8 s on 4 vCPUs (AMD EPYC).", "Our DFT code, r²SCAN DFPT Γ-point phonons, permittivity and Born charges with their ground state (10 atoms, 108 k-points, further k-points of its own for the field's response): 13 s on 16 vCPUs (AMD EPYC).", "pydefect, finite-size charge corrections, 32 runs: 1 to 5 s each on 4 vCPUs, summing to 79 s.", "Its runs, timed or not, include those on the perfect crystal, and any on an element, but not those behind its hull of competing phases."]}}